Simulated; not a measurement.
{"formula": "PbZrO3", "space_group": "Imma", "property": "relaxed structure and formation energy", "method": {"name": "r²SCAN", "program": "dft", "known_error": "On oxides and halides in our tests, it missed measured formation enthalpies by 0.07 eV per atom and volumes by 1% on average. Its competing phases and elements may have used any of our builds. Put on one zero, their energies agreed within 0.13 meV per atom in nine of ten, but about one magnetic run in fifty ended in another state."}, "notes": ["A learned potential took the relaxation's first steps, and DFT finished it. No distortion of lower symmetry was looked for, except any that an order of spins or orbitals brings, so the crystal may be unstable against one.", "The values with spin–orbit coupling rest on a further run, with no atom moved. All the others leave it out. In our tests on four compounds of Pb, formation energies lay 0.12 eV per atom below measured enthalpies on average without the coupling, and 0.03 below with it.", "The hull is built from a list of measured and predicted phases of these elements, in the same method. Most of those were relaxed by a learned potential and then loosely by DFT, which in a few left the potential's cell as it was.", "In our tests the cohesive energies of 22 transition metals missed by 0.4 eV per atom on average, and a compound carries its elements' errors in proportion.", "Without spin–orbit coupling, which lowers free atoms of Tl, Pb, Bi and Po, the cohesive energy is too high.", "A label such as O1 counts that element's sites, in the structure's order.", "The formation energy is relative to fcc Pb, ω-Zr (lower in r²SCAN than its usual form) and O₂ molecules.", "The gap in r²SCAN is typically 20 to 30% too narrow, by our tests.", "With spin–orbit coupling a gap in r²SCAN is usually too narrow, so it needn't be nearer the real one than the gap without."], "values": {"formation_energy_eV_per_atom": -2.697, "energy_above_hull_meV_per_atom": 47, "cohesive_energy_eV_per_atom": 6.1, "band_gap_eV": 2.56, "gap_is_direct": false, "least_direct_gap_eV": 2.7, "density_g_per_cm3": 8.13, "volume_Å3_per_atom": 14.15, "magnetic_order": "none", "formation_energy_with_spin_orbit_eV_per_atom": -2.631, "band_gap_with_spin_orbit_eV": 2.25, "least_direct_gap_with_spin_orbit_eV": 2.38, "dimensions_of_bonding": 3, "is_polar": false, "nearest_neighbours_Å": {"Zr–O": 2.1, "Pb–O": 2.61}, "neighbours": {"Pb": "7 O (4 at 2.61, 1 at 2.62 and 2 at 2.98 Å) [5 more O at 3.24 to 3.28 Å]", "Zr": "6 O (2 at 2.10 and 4 at 2.11 Å) [ZrO₆ octahedron]", "O1": "2 Zr at 2.10 Å (156° apart) and 3 Pb (1 at 2.62 and 2 at 2.98 Å)", "O2": "2 Zr at 2.11 Å (160° apart) and 2 Pb at 2.61 Å"}, "shortest_distances_of_other_pairs_Å": {"Pb–Zr": 3.5, "Pb–Pb": 4.0}, "lowest_mixture_of_other_formulas": [{"formula": "ZrO2", "space_group": "P2_1/c", "share_of_atoms": 0.6, "formation_energy_eV_per_atom": -3.742, "structure_is_from": "the Materials Project"}, {"formula": "PbO", "space_group": "P4/nmm", "share_of_atoms": 0.4, "formation_energy_eV_per_atom": -1.248, "structure_is_from": "the Materials Project"}], "energy_above_that_mixture_meV_per_atom": 47}, "measured": ["Measured on PbZrO3 (Pbam): density 8.3 g/cm³.", "Measured on ZrPbO3 (Pbam): volume 14.25 Å³/atom (300 K, diffraction)."], "structure": {"cell": {"a": 5.857, "b": 8.196, "c": 5.897}, "sites": [["Pb", "4e", 0, 0.25, 0.481], ["Zr", "4a", 0, 0, 0], ["O", "4e", 0, 0.25, 0.9249], ["O", "8g", 0.25, 0.0455, 0.25]], "relaxed_in": "r²SCAN", "before_relaxation": {"source": "a calculated one from the Open Quantum Materials Database", "space_group": "Imma", "cell": {"a": 5.884, "b": 8.22, "c": 5.915}, "sites": [["Pb", "4e", 0, 0.25, 0.4803], ["Zr", "4a", 0, 0, 0], ["O", "4e", 0, 0.25, 0.9203], ["O", "8g", 0.25, 0.0472, 0.25]]}}, "notes_on_the_results": {"notes": ["Through its 7 O, Pb shares edges with 4 Pb and 6 Zr, and corners with 2 Pb and 2 Zr. Through its 6 O, Zr shares edges with 6 Pb, and corners with 2 Pb and 6 Zr (Zr–O–Zr 156 to 160°).", "Another structure of this formula, a measured one (COD 2003071) in space group Pbam, lies 13 meV per atom below the crystal. That structure has a formation energy of −2.710 eV per atom and 14.4 Å³ per atom, and is listed with 40 atoms in its primitive cell. On its own mesh of k-points, that structure's gap is 3.3 eV in r²SCAN.", "No moments survive from a start with parallel spins.", "The band gap is indirect, from the zone-boundary point k = (0.5, 0, 0.5) to the zone-boundary point k = (0, 1, 0). The least direct gap lies at the zone-boundary point k = (0, 1, 0). Here k is in the reciprocal axes of the conventional cell."]}, "run_times": {"relaxation_and_ground_state": ["The learned potential PET-MAD, first guess at the structure, which DFT may not use (10 atoms): 12 s on 4 vCPUs (AMD EPYC).", "r²SCAN single point, 3 runs (10 atoms): from 5 s (48 k-points) to 8 s (300 k-points) on 4 vCPUs (AMD EPYC), summing to 20 s.", "r²SCAN relaxation (10 atoms, 4×4×4 k-mesh, 5 steps): 26 s on 4 vCPUs (Intel Xeon).", "r²SCAN single point with band energies, 2 runs (10 atoms, 4×4×4 k-mesh): 6 s (bands at 23 k-points) and 9 s (bands at 93 k-points) on 4 vCPUs (AMD EPYC).", "r²SCAN+SOC single point with band energies (10 atoms, 48 k-points, bands at 9 k-points): 7 s on 4 vCPUs (AMD EPYC).", "r²SCAN+SOC single point with band energies (10 atoms, 48 k-points, with a search for the band edges over many further k-points): 8 s on 16 vCPUs (AMD EPYC).", "Together these used 7.5 vCPU-minutes."]}}